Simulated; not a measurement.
{"material": "amorphous SiO₂/largely crystalline HfO₂ with an oxide layer of 50% Nb and 50% Tl", "family": "dipole layers between amorphous silica and largely crystalline hafnia", "design": {"dopant": "Nb", "codopant": "Tl", "share": 50}, "added_cations_1e14_per_cm2": {"Nb": 3.63, "Tl": 3.63}, "method": "Learned potentials made this structure. NEP89 quenched the two films, and PET-MAD relaxed them, and then, with every mass set to 25 u, melted the middle of the stack at 5000 K, held it at 3200 K for 4.5 ps, cooled it to 1400 K in 9 ps and then to 100 K, and relaxed it. r²SCAN at 500 eV (PAW, Γ point, dipole correction) then relaxed it for up to 12 steps, towards 0.12 eV/Å. Atoms tagged 0 stayed where the potentials put them, and those tagged 2 moved as one body. The undoped stacks' and crystalline oxides' values were calculated beforehand in the DFT code, with the same PAW files. A threshold shift is the vacuum step of a blank, which is the same stack with a layer of HfO₂, less this stack's.", "check_against_measurements": "This method missed its check: for six elements, differences between mean shifts were 0.32 V off, where 0.25 was allowed and predicting no change gives 0.44. That supports a large change's direction, and not its size. The other quantities are unchecked. No measured shift was compared for Nb. No measured shift was compared for Tl.", "limits": "There is no silicon channel, gate metal or fixed charge, and the layer was put at the interface by hand. The potentials have no explicit long-range electrostatics. PET-MAD's energies favour large dipoles more than r²SCAN's do, so it probably exaggerates differences between layers. The slab's free faces can set its gap. The melt's height is fixed by an assumed volume for each oxide, which the added thickness mostly repeats.", "note": "This is one small glass. Its step scatters from glass to glass by 0.6 to 1.2 V, depending on the layer, so only the mean of many is a prediction. A state's shares are as the DFT code divides it among the atoms, and another division would give other shares.", "zero_of_the_shifts": "The blank only adds HfO₂ to HfO₂, which should shift nothing, yet its vacuum step lies 0.26 ± 0.05 V from that of the stack with no layer, for an unknown cause. So the zero of these shifts is unsure by about that much, and those from the blank were mostly more negative than the measured ones.", "threshold_shift_of_all_cells_V": {"mean": -0.577, "standard_error": 0.077, "cells": 125, "mean_from_the_stack_with_no_layer": -0.313}, "r2SCAN": {"vacuum_step_hafnia_less_silica_eV": -0.593, "slab_gap_eV": 3.322, "highest_filled_state_shares": {"Si": 0.03, "O": 0.74, "Hf": 0.01, "Tl": 0.22, "Nb": 0.0}, "lowest_empty_state_shares": {"Si": 0.01, "O": 0.32, "Hf": 0.04, "Tl": 0.02, "Nb": 0.62}, "threshold_shift_V": -0.887, "largest_force_left_eV_per_angstrom": 0.055, "dopants": {"Nb": {"effective_coordination_number": 4.86, "oxygen_bond_angstrom": 1.938, "share_of_its_oxygens_on_Si": 0.16, "share_of_its_oxygens_on_Hf": 0.74}, "Tl": {"effective_coordination_number": 3.97, "oxygen_bond_angstrom": 2.7, "share_of_its_oxygens_on_Si": 0.62, "share_of_its_oxygens_on_Hf": 0.38}}, "Si_O_Si_bridges": 43, "oxygens_on_one_Si": 10, "O_O_bonds": 0}, "structure_from_the_learned_potentials": {"cell_angstrom": [10.5, 10.5, 29.0], "elements": "Si O Si O O O O O O Si O O Si O O O Si O O O Si O O O Si O O O O O Si O Si Si Si Si Si Si O O O O O Si Si O O O Si O O Si O Si Si O O Si O Si O O O O Si O O O O O Si O O Hf O O O O O O O O Hf Hf O Hf O O Hf O O O O O O O O O Hf Hf Hf Hf Hf Hf Hf O Hf O O O O O Hf Hf Hf Hf O O O Hf O O O Hf O O O Hf O O O O O Hf Hf O O O O Hf O Hf O O O Tl O Nb O O O Nb O O O Nb O O Tl Tl Tl Nb O O", "tags": "00101001100001000111111100000101000011100011011011010110011001000110111021122122111211212121211222121211122111121121221122221122221212211212122111111111111111111111", "positions_angstrom": [[4.132, 8.754, 5.73], [2.688, 8.373, 5.028], [9.928, 6.087, 12.956], [7.721, 10.191, 6.091], [0.209, 7.334, 12.216], [3.812, 10.216, 6.338], [1.936, 1.716, 5.848], [3.73, 3.19, 9.827], [2.948, 7.064, 12.258], [5.612, 3.394, 6.442], [0.353, 2.418, 7.938], [10.269, 0.332, 6.444], [8.254, 7.881, 8.265], [9.276, 2.965, 10.109], [8.756, 3.938, 7.7], [3.432, 5.638, 8.148], [9.342, 2.672, 8.531], [1.385, 1.732, 10.242], [2.492, 6.63, 15.217], [6.182, 2.9, 10.595], [4.344, 7.829, 12.711], [5.506, 5.342, 9.904], [6.721, 0.733, 12.037], [1.797, 9.193, 11.244], [0.407, 1.832, 6.4], [3.043, 1.366, 8.117], [9.001, 9.326, 8.248], [4.945, 4.82, 6.018], [0.233, 7.231, 5.349], [1.532, 6.82, 10.009], [9.237, 6.753, 5.788], [4.066, 7.555, 9.429], [8.638, 3.799, 6.073], [2.546, 6.866, 8.773], [3.883, 5.871, 6.593], [1.753, 7.31, 5.875], [1.088, 5.911, 15.352], [6.568, 2.321, 12.089], [1.863, 0.707, 12.917], [9.83, 2.774, 5.572], [2.514, 5.866, 5.698], [5.71, 3.415, 8.046], [8.021, 2.997, 12.442], [1.264, 2.174, 13.433], [7.04, 8.724, 5.872], [3.616, 0.66, 10.734], [0.092, 2.663, 12.419], [8.46, 1.379, 8.053], [5.241, 3.754, 9.588], [0.538, 5.393, 13.908], [4.424, 7.41, 6.618], [1.632, 7.577, 11.476], [5.634, 8.903, 5.068], [5.563, 6.972, 10.012], [9.371, 3.422, 11.683], [9.16, 6.843, 7.411], [8.917, 5.226, 5.36], [2.849, 1.792, 9.704], [7.253, 7.381, 9.581], [3.354, 1.25, 6.549], [6.888, 8.104, 7.393], [10.389, 6.901, 15.94], [7.098, 3.296, 5.776], [4.581, 2.198, 6.037], [8.854, 0.055, 7.203], [2.512, 3.167, 13.584], [5.539, 2.789, 13.254], [1.863, 7.658, 7.495], [9.535, 5.03, 11.794], [5.492, 7.526, 11.556], [2.817, 10.33, 11.906], [8.114, 7.74, 5.125], [9.28, 1.528, 23.918], [4.155, 2.938, 14.629], [5.401, 1.801, 19.343], [6.471, 1.526, 23.968], [9.28, 5.03, 23.916], [2.511, 8.778, 16.673], [1.541, 3.277, 22.156], [4.036, 8.526, 23.919], [3.278, 8.472, 20.019], [3.03, 1.519, 20.425], [9.734, 10.26, 19.844], [0.075, 10.275, 23.545], [8.435, 10.158, 18.242], [3.992, 3.188, 19.789], [4.031, 1.533, 23.914], [8.151, 5.183, 20.305], [7.908, 1.528, 22.445], [0.577, 9.972, 18.141], [4.072, 6.776, 21.959], [0.176, 4.937, 19.896], [9.286, 8.529, 23.918], [6.142, 7.016, 19.222], [4.51, 4.613, 15.593], [4.028, 5.03, 23.92], [6.47, 5.026, 23.969], [4.066, 3.284, 21.959], [4.319, 6.554, 15.968], [5.325, 6.777, 23.545], [7.164, 8.48, 18.198], [2.659, 5.028, 22.443], [9.52, 3.125, 19.858], [9.836, 6.901, 19.898], [4.255, 6.582, 19.74], [6.791, 3.277, 22.155], [0.078, 6.777, 23.54], [8.989, 4.488, 15.778], [6.044, 0.562, 16.808], [7.748, 3.396, 18.486], [8.103, 1.466, 20.244], [9.317, 3.276, 21.961], [7.164, 1.268, 18.297], [1.615, 4.876, 18.389], [7.908, 5.028, 22.444], [4.402, 0.049, 19.928], [9.32, 10.276, 21.961], [1.221, 5.028, 23.966], [8.324, 8.44, 20.199], [4.295, 10.102, 16.57], [1.22, 1.526, 23.972], [6.477, 8.529, 23.97], [6.794, 10.276, 22.153], [5.32, 3.278, 23.543], [5.298, 8.304, 16.858], [3.354, 10.41, 18.28], [6.796, 6.778, 22.158], [5.328, 10.276, 23.543], [1.544, 10.278, 22.156], [4.07, 10.274, 21.962], [0.431, 8.615, 20.231], [9.32, 6.779, 21.958], [5.419, 4.701, 19.448], [2.663, 8.528, 22.445], [2.657, 1.528, 22.446], [2.894, 3.396, 18.236], [1.016, 6.957, 18.479], [1.547, 6.779, 22.151], [4.863, 7.42, 14.162], [0.071, 3.276, 23.545], [0.056, 3.288, 18.038], [7.912, 8.528, 22.446], [1.227, 8.526, 23.968], [6.084, 9.846, 19.199], [0.122, 1.537, 20.06], [7.324, 10.476, 14.434], [0.503, 2.053, 14.892], [8.489, 6.521, 15.861], [3.837, 1.118, 15.35], [3.942, 9.442, 12.69], [6.844, 5.757, 16.779], [7.098, 5.201, 18.673], [8.67, 6.558, 13.906], [2.922, 5.064, 20.286], [8.662, 1.801, 16.666], [9.956, 3.018, 16.265], [3.476, 6.286, 17.939], [1.189, 4.655, 16.357], [0.174, 9.7, 15.623], [10.131, 0.234, 10.832], [6.023, 10.377, 9.953], [1.875, 8.719, 18.427], [8.621, 6.678, 18.202], [7.933, 8.236, 16.201]]}, "structure_after_r2SCAN": {"cell_angstrom": [10.5, 10.5, 29.0], "elements": "Si O Si O O O O O O Si O O Si O O O Si O O O Si O O O Si O O O O O Si O Si Si Si Si Si Si O O O O O Si Si O O O Si O O Si O Si Si O O Si O Si O O O O Si O O O O O Si O O Hf O O O O O O O O Hf Hf O Hf O O Hf O O O O O O O O O Hf Hf Hf Hf Hf Hf Hf O Hf O O O O O Hf Hf Hf Hf O O O Hf O O O Hf O O O Hf O O O O O Hf Hf O O O O Hf O Hf O O O Tl O Nb O O O Nb O O O Nb O O Tl Tl Tl Nb O O", "tags": "00101001100001000111111100000101000011100011011011010110011001000110111021122122111211212121211222121211122111121121221122221122221212211212122111111111111111111111", "positions_angstrom": [[4.132, 8.754, 5.73], [2.688, 8.373, 5.028], [10.18, 6.02, 12.762], [7.721, 10.191, 6.091], [0.378, 7.398, 12.206], [3.812, 10.216, 6.338], [1.936, 1.716, 5.848], [3.765, 3.259, 9.808], [3.098, 7.162, 12.258], [5.612, 3.394, 6.442], [0.353, 2.418, 7.938], [10.269, 0.332, 6.444], [8.254, 7.881, 8.265], [9.31, 2.884, 10.102], [8.756, 3.938, 7.7], [3.432, 5.638, 8.148], [9.342, 2.672, 8.531], [1.457, 1.792, 10.245], [2.825, 6.365, 14.884], [6.254, 2.919, 10.547], [4.492, 7.95, 12.659], [5.554, 5.363, 9.872], [7.129, 0.823, 11.885], [1.963, 9.195, 11.069], [0.407, 1.832, 6.4], [3.043, 1.366, 8.117], [9.001, 9.326, 8.248], [4.945, 4.82, 6.018], [0.233, 7.231, 5.349], [1.592, 6.776, 10.035], [9.237, 6.753, 5.788], [4.098, 7.56, 9.42], [8.638, 3.799, 6.073], [2.546, 6.866, 8.773], [3.883, 5.871, 6.593], [1.753, 7.31, 5.875], [1.418, 5.682, 15.044], [6.777, 2.375, 12.013], [1.962, 0.647, 12.742], [9.83, 2.774, 5.572], [2.514, 5.866, 5.698], [5.71, 3.415, 8.046], [8.131, 3.222, 12.389], [1.462, 2.134, 13.25], [7.04, 8.724, 5.872], [3.733, 0.728, 10.614], [0.183, 2.653, 12.38], [8.46, 1.379, 8.053], [5.287, 3.782, 9.582], [0.817, 5.23, 13.595], [4.424, 7.41, 6.618], [1.79, 7.613, 11.441], [5.634, 8.903, 5.068], [5.603, 6.986, 9.986], [9.513, 3.462, 11.614], [9.16, 6.843, 7.411], [8.917, 5.226, 5.36], [2.907, 1.86, 9.674], [7.286, 7.389, 9.568], [3.354, 1.25, 6.549], [6.888, 8.104, 7.393], [10.759, 6.697, 15.636], [7.098, 3.296, 5.776], [4.581, 2.198, 6.037], [8.854, 0.055, 7.203], [2.75, 3.067, 13.401], [5.702, 2.705, 13.163], [1.863, 7.658, 7.495], [9.808, 5.048, 11.521], [5.604, 7.53, 11.529], [2.953, 10.347, 11.73], [8.114, 7.74, 5.125], [9.915, 1.242, 23.601], [4.36, 2.855, 14.539], [5.908, 1.546, 18.927], [7.106, 1.239, 23.651], [9.916, 4.744, 23.599], [3.135, 8.35, 16.377], [2.176, 2.99, 21.84], [4.671, 8.24, 23.602], [3.818, 8.195, 19.736], [3.602, 1.243, 20.096], [10.307, 9.974, 19.52], [0.71, 9.989, 23.228], [9.008, 9.868, 17.929], [4.522, 2.916, 19.439], [4.666, 1.247, 23.597], [8.749, 4.905, 19.999], [8.543, 1.241, 22.128], [1.183, 9.68, 17.808], [4.707, 6.49, 21.642], [0.75, 4.662, 19.578], [9.922, 8.242, 23.602], [6.705, 6.74, 19.028], [4.854, 4.57, 15.377], [4.663, 4.744, 23.603], [7.105, 4.74, 23.652], [4.701, 2.997, 21.642], [4.58, 6.49, 15.796], [5.96, 6.491, 23.228], [7.627, 8.243, 17.945], [3.294, 4.742, 22.126], [10.08, 2.833, 19.557], [10.377, 6.613, 19.566], [4.82, 6.298, 19.479], [7.426, 2.991, 21.838], [0.713, 6.491, 23.224], [9.382, 4.287, 15.521], [6.587, 0.111, 16.517], [8.312, 3.146, 18.179], [8.677, 1.194, 19.912], [9.952, 2.99, 21.644], [7.697, 0.97, 17.988], [2.136, 4.613, 18.058], [8.543, 4.741, 22.128], [4.937, -0.221, 19.584], [9.955, 9.989, 21.644], [1.856, 4.741, 23.649], [8.918, 8.166, 19.912], [4.781, 9.798, 16.184], [1.856, 1.24, 23.655], [7.112, 8.242, 23.654], [7.429, 9.99, 21.836], [5.955, 2.991, 23.226], [5.775, 8.008, 16.793], [3.911, 10.078, 17.932], [7.431, 6.492, 21.841], [5.963, 9.989, 23.226], [2.179, 9.991, 21.84], [4.706, 9.988, 21.645], [1.024, 8.323, 19.881], [9.956, 6.492, 21.642], [5.95, 4.432, 19.161], [3.298, 8.242, 22.128], [3.292, 1.241, 22.129], [3.45, 3.161, 17.858], [1.48, 6.673, 18.105], [2.182, 6.493, 21.834], [5.038, 7.76, 14.155], [0.706, 2.99, 23.228], [0.583, 2.968, 17.75], [8.547, 8.241, 22.129], [1.862, 8.239, 23.651], [6.705, 9.651, 19.016], [0.691, 1.244, 19.744], [7.928, 10.364, 14.294], [0.816, 1.878, 14.731], [8.848, 6.303, 15.63], [4.266, 0.996, 15.232], [4.123, 9.546, 12.511], [7.285, 5.479, 16.55], [7.628, 4.935, 18.398], [8.891, 6.365, 13.688], [3.482, 4.768, 19.984], [9.009, 1.517, 16.334], [10.292, 2.809, 16.06], [3.903, 6.041, 17.726], [1.551, 4.421, 16.049], [0.607, 9.412, 15.359], [10.209, 0.212, 10.826], [6.183, 10.45, 9.925], [2.426, 8.396, 18.15], [9.105, 6.41, 17.901], [8.328, 8.03, 15.937]]}, "run_times": ["melt and quench of 2 cells with the learned potential PET-MAD, 64 runs (164 atoms): 2,164 to 11,485 s each on 4 vCPUs (AMD EPYC, Intel Xeon).", "r²SCAN relaxation, 126 runs (164 atoms): 118 to 1,470 s each on 16 vCPUs (AMD EPYC, Intel Xeon).", "HSE06 single point, 4 runs (164 atoms): 446 to 1,003 s each on 16 vCPUs (AMD EPYC, Intel Xeon)."]}